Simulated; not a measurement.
{"formula": "GdYO3", "space_group": "Pnma", "property": "band gap and magnetic moments under pressure", "method": {"name": "r²SCAN, from cells of slightly less and more volume with the shape and atoms relaxed, at 0 K", "program": "dft", "known_error": "In our tests of r²SCAN on nine mostly stiff crystals without moments, the gap's dE/d ln V was on average 1.0 eV from the measured one and its dE/dP 7 meV per GPa, though a soft crystal's error per GPa can be many times that, and those tests say nothing of a magnet's slopes."}, "notes": ["The remaining notes are on the crystal's structure and ground state.", "The gap in r²SCAN is typically 20 to 30% too narrow, by our tests.", "r²SCAN can choose the wrong magnetic order, or give one to a crystal that really has none."], "caution": "Some of these results are doubtful; see the notes after them.", "structure": {"cell": {"a": 5.955, "b": 8.471, "c": 5.694}, "sites": [["Gd", "4c", 0.0531, 0.25, 0.4785], ["Y", "4a", 0, 0, 0], ["O", "4c", 0.4221, 0.25, 0.6492], ["O", "8d", 0.1911, 0.5802, 0.688]], "relaxed_in": "r²SCAN", "starting_structure": "a guess, made by putting other elements into another crystal's structure, and relaxing or resizing it with learned potentials"}, "values": {"gap_slope_with_pressure_meV_per_GPa": 15.7, "gap_slope_with_log_volume_eV": -2.25, "least_direct_gap_slope_with_log_volume_eV": null, "log_moment_slope_with_log_volume": 0.02, "hydrostatic_bulk_modulus_GPa": 143}, "ground_state": {"method": "r²SCAN", "program": "dft", "energy_above_hull_meV_per_atom": 76, "band_gap_eV": 4.73, "magnetic_order": "antiferromagnetic"}, "notes_on_the_results": {"notes": ["With 2% less and more volume (steps of 0.02 in ln V), and the shape and atoms relaxed, in the same magnetic order, the pressure changes by +2.98 and −2.73 GPa, which is a bulk modulus of 143 GPa. Each 1% of volume changes a by 0.17%, b by 0.58% and c by 0.24%.", "The r²SCAN gap changes by +44 meV when squeezed and by −45 meV when stretched, so dE/d ln V is −2.25 eV and dE/dP is 15.7 meV per GPa.", "The least direct gap changes by +61 meV when squeezed and by −75 meV when stretched. Those make no single slope. The squeezed side alone gives a dE/d ln V of −3.06 eV and the stretched side −3.76, and neither counts as a result.", "The integral of the spin density's size, which is 1.42 μB per atom, changes by −0.03% when squeezed and by +0.03% when stretched, so d ln m/d ln V is 0.02.", "The remaining notes are on the crystal's structure and ground state.", "Another structure of this formula, one built by analogy with a form of GdErO₃, in space group C2, lies 73 meV per atom below the crystal."]}, "run_times": {"this_property": ["r²SCAN relaxation in a fixed cell, 6 runs (20 atoms, 150 k-points, spin-polarised): from 55 s (4 steps) to 84 s (5 steps) on 16 vCPUs (AMD EPYC), summing to 6.6 min.", "r²SCAN single point with band energies, 3 runs (20 atoms, 150 k-points, bands at 47 k-points, spin-polarised): 34 to 41 s each on 16 vCPUs (AMD EPYC), summing to 1.8 min.", "Together these used 2.3 vCPU-hours."]}}